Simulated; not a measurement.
{"title": "The residual resistivity of Zr4Al3 (space group P6/mmm) with Al on sites of Zr, 6.2 for each 100 of all its sites, which is 11% of its Zr sites", "composition, at.%": {"Zr": 51.0, "Al": 49.0}, "the perfect crystal": "Zr4Al3 (space group P6/mmm), P6/mmm (191)", "series": ["The residual resistivity of Zr4Al3 (space group P6/mmm) with Al on sites of Zr", "The residual resistivity of Zr4Al3 (space group P6/mmm) with defects, about 6 for each 100 of all the crystal's sites", "The residual resistivity of aluminides with Al on sites of the other element, about 6 for each 100 of all the crystal's sites"], "method": "The Kubo–Greenwood formula, summed by our own script on the levels and velocities of plane-wave PAW DFT in VASP 6.6.1, in r²SCAN, PBEsol and LDA, all on structures that PBEsol relaxed at 400 eV on 2×2×2 k-points. Each method has one self-consistent run on each cell, on 8 other inequivalent k-points, at 400 eV, with a Gaussian smearing of 0.1 eV and the PBE PAW datasets Al and Zr_sv. The runs have no spin, and no moments were tried. A periodic cell conducts perfectly by itself, so each one's conductivity, as a mean over directions, was summed with an added scattering rate η of 0.1 to 0.5 eV (a Lorentzian's half width), and fitted to 1/(ρ + aη) + cη. The result is the cells' mean ρ, and the extrapolation is our own. The atoms are at rest, so it leaves out phonons, as well as grain boundaries, surfaces, spin–orbit coupling and localisation beyond the cell.", "structures found by": "Three supercells of different shapes each had 120 Zr and 90 Al sites. In each, 13 random Zr atoms were replaced by Al. Each cell was shaken and relaxed on the learned potential PET-MAD, and PBEsol then relaxed its atoms and its cell. The disorder is frozen in, and wasn't annealed. We didn't calculate whether the crystal would hold so much, or would hold it in this form, so a real film may instead have other defects, clusters or a second phase.", "our tests": "We compared about 680 of our results with about 3 defects for each 100 sites, in PBEsol, with the dilute limit by another method and program, which they needn't match exactly. In hosts with ample carriers, about 530 defects with no spin gave a median of 0.99 times that limit, with four fifths between 0.78 and 1.22 times, and all between 0.3 and 2.5. Another 70 weak scatterers, whose limit is under 5 µΩ·cm, gave 0.8 to 2.3 times, and 34 that were run with spin 0.2 to 1.9. In semimetals and other hosts with few carriers, 46 gave 0.1 to 3.3 times. That leaves out the cases that we call unresolved and ten whose guests lay in another place, and no larger amount was compared. The functionals share these errors, so their spread is no bound on them.", "lab check": "This method narrowly passed its lab check on crystals. r²SCAN (or PBEsol, for three with moments) was off by a factor of 1.32 on average, where our limit for passing is 1.35, against the measured residual resistivities of 21 crystals with 2 to 26% of vacancies or solutes. It gave 0.6 to 1.3 times the measured value, but 3.5 times for one nitride whose perfect crystal is unstable. It put in the right order all ten pairs that differ only in amount, and whose measured values differ by over 20%. None had interstitials or exchanged atoms, and none was of NiAl, TiN, Ru, Mo, Rh or Ir.", "results": {"r²SCAN": {"the residual resistivity, in µΩ·cm": 111, "the same from each cell alone, µΩ·cm": [132, 114, 87.0], "the same from η of 0.2 to 0.6 eV, µΩ·cm": 116, "the same for the perfect crystal, which should give zero, µΩ·cm": 4.9, "states at the Fermi level, per eV and atom": 0.47, "the perfect crystal's states there": 0.46}, "PBEsol": {"the residual resistivity, in µΩ·cm": 106, "the same from each cell alone, µΩ·cm": [125, 108, 84.5], "the same from η of 0.2 to 0.6 eV, µΩ·cm": 111, "the same for the perfect crystal, which should give zero, µΩ·cm": 5.9, "states at the Fermi level, per eV and atom": 0.53, "the perfect crystal's states there": 0.54}, "LDA": {"the residual resistivity, in µΩ·cm": 104, "the same from each cell alone, µΩ·cm": [124, 106, 83.6], "the same from η of 0.2 to 0.6 eV, µΩ·cm": 109, "the same for the perfect crystal, which should give zero, µΩ·cm": 5.9, "states at the Fermi level, per eV and atom": 0.54, "the perfect crystal's states there": 0.55}}, "the methods' range, as % of their mean": 7, "the resistivity over the number of defects for each 100 of all the sites, µΩ·cm": {"r²SCAN": 18, "PBEsol": 17, "LDA": 17}, "each element's rough share of the states at the Fermi level within the atoms' spheres, in r²SCAN, %": {"Zr": 93, "Al": 7}, "the relaxed cells, in PBEsol": {"density, g/cm³": 5.24, "the perfect crystal's density, g/cm³": 5.49, "swelling over the perfect crystal with as many sites, % by volume (unsure by 0.5 points or more)": -1.6, "the largest principal strain of any cell against the perfect crystal, at equal volumes, % (unsure by up to 2 points)": 1.1, "rms move of the atoms from their sites, Å": 0.05, "shortest and typical distance from an atom of the first element to the nearest of the second, Å": {"Al–Al": [2.61, 2.66], "Al–Zr": [2.59, 2.99], "Zr–Zr": [2.52, 2.84]}}, "the first cell": {"vectors, Å": [[-13.34, 4.631, -0.013], [2.647, 4.615, -16.07], [-8.016, -13.914, -5.389]], "atoms, Å": [["Al", -17.34, -6.95, -5.35], ["Al", -13.35, -9.26, -5.35], ["Al", -14.67, -6.94, -5.26], ["Al", -12.05, -6.97, -10.74], ["Al", -8.03, -9.28, -10.72], ["Al", -9.38, -6.97, -10.71], ["Al", -5.35, -3.13, -18.79], ["Al", -12.0, -6.94, -5.32], ["Al", -8.01, -9.29, -5.49], ["Al", -9.36, -6.95, -5.45], ["Al", -14.7, -2.33, -16.15], ["Al", -10.7, -4.66, -16.09], ["Al", -12.04, -2.34, -16.09], ["Al", -13.28, -4.47, -6.77], ["Al", -14.68, -2.36, -10.66], ["Al", -10.73, -4.67, -10.73], ["Al", -12.05, -2.37, -10.72], ["Al", -14.69, -2.32, -5.35], ["Al", -10.66, -4.64, -5.36], ["Al", -12.0, -2.31, -5.35], ["Al", -16.04, -3.14, -13.43], ["Al", -6.7, -6.98, -16.09], ["Al", -16.05, -4.68, -16.17], ["Al", -4.05, -6.97, -16.15], ["Al", -5.32, -6.26, -8.05], ["Al", -6.71, -6.98, -10.78], ["Al", -16.02, -4.69, -10.74], ["Al", -4.03, -6.97, -10.69], ["Al", -6.67, -6.96, -5.41], ["Al", -16.0, -4.62, -5.31], ["Al", -17.33, -2.35, -5.34], ["Al", -9.36, -2.34, -16.09], ["Al", -5.36, -4.67, -16.02], ["Al", -6.7, -2.33, -16.04], ["Al", -5.34, -3.06, -8.04], ["Al", -9.36, -2.36, -10.71], ["Al", -5.36, -4.65, -10.85], ["Al", -6.69, -2.34, -10.74], ["Al", -9.32, -2.34, -5.39], ["Al", -5.34, -4.64, -5.27], ["Al", -6.67, -2.33, -5.37], ["Al", -12.03, 2.3, -16.08], ["Al", -8.02, -0.02, -16.1], ["Al", -9.35, 2.3, -16.08], ["Al", -12.03, 2.29, -10.74], ["Al", -8.02, -0.03, -10.68], ["Al", -9.35, 2.29, -10.71], ["Al", -12.01, 2.3, -5.35], ["Al", -7.99, -0.02, -5.43], ["Al", -9.34, 2.3, -5.43], ["Al", -4.01, -2.33, -16.04], ["Al", -13.37, -0.02, -16.08], ["Al", -1.36, -2.34, -16.07], ["Al", -4.02, -2.35, -10.73], ["Al", -13.38, -0.04, -10.72], ["Al", -1.37, -2.34, -10.72], ["Al", -4.0, -2.33, -5.35], ["Al", -13.36, -0.01, -5.37], ["Al", -1.36, -2.33, -5.33], ["Al", -5.34, -0.01, -12.16], ["Al", -6.68, 2.3, -16.11], ["Al", -2.69, -0.01, -16.1], ["Al", -4.01, 2.3, -16.09], ["Al", -6.68, 2.3, -10.69], ["Al", -2.68, -0.03, -10.68], ["Al", -4.02, 2.29, -10.67], ["Al", -5.33, 0.06, -3.94], ["Al", -6.67, 2.3, -5.44], ["Al", -2.67, -0.01, -5.36], ["Al", -4.03, 2.33, -5.4], ["Al", -9.35, 6.95, -16.1], ["Al", -5.34, 4.63, -16.07], ["Al", -6.67, 6.96, -16.1], ["Al", -13.4, -7.77, -13.46], ["Al", -9.36, 6.94, -10.72], ["Al", -5.35, 4.59, -10.76], ["Al", -14.72, -6.98, -16.15], ["Al", -16.11, -9.49, -9.38], ["Al", -16.02, -6.16, -8.08], ["Al", -13.32, -7.74, -8.04], ["Al", -17.38, -6.98, -10.84], ["Al", -13.39, -9.31, -10.77], ["Al", -14.71, -7.0, -10.84], ["Al", -0.03, 3.08, -13.39], ["Al", -1.36, 2.31, -16.11], ["Al", -10.69, 4.63, -16.09], ["Al", -12.01, 6.94, -16.16], ["Al", -0.06, -0.04, -6.81], ["Al", -1.37, 2.29, -10.65], ["Al", -10.69, 4.62, -10.75], ["Al", -12.02, 6.93, -10.68], ["Al", -9.37, -11.58, -10.72], ["Al", -10.68, 4.62, -5.38], ["Al", -20.02, -6.96, -10.73], ["Al", -9.34, -11.58, -5.43], ["Al", -18.66, -9.26, -5.42], ["Al", -20.01, -6.95, -5.44], ["Al", -12.03, -6.95, -21.45], ["Al", -0.01, 4.65, -16.13], ["Al", -12.01, -11.58, -5.4], ["Al", -12.03, -6.98, -16.15], ["Al", -8.03, -9.28, -16.03], ["Al", -9.36, -6.98, -16.1], ["Zr", -13.37, -4.66, -20.05], ["Zr", -13.37, -4.66, -17.48], ["Zr", -13.37, -1.54, -18.8], ["Zr", -10.66, -3.1, -18.78], ["Zr", -10.77, -9.27, -9.35], ["Zr", -10.71, -9.23, -6.78], ["Zr", -10.74, -6.17, -8.05], ["Zr", -7.99, -7.71, -8.05], ["Zr", -8.0, -4.65, -20.06], ["Zr", -7.99, -4.65, -17.49], ["Zr", -8.01, -1.56, -18.78], ["Zr", -13.41, -4.68, -14.72], ["Zr", -13.4, -4.66, -12.17], ["Zr", -13.38, -1.59, -13.41], ["Zr", -10.71, -3.12, -13.41], ["Zr", -13.44, -4.78, -9.39], ["Zr", -13.38, -1.58, -8.03], ["Zr", -10.68, -3.13, -8.05], ["Zr", -13.33, -4.64, -4.01], ["Zr", -10.68, -0.02, -17.48], ["Zr", -13.34, -1.55, -2.7], ["Zr", -10.66, -3.1, -2.71], ["Zr", -18.67, -4.65, -14.71], ["Zr", -18.67, -4.64, -12.13], ["Zr", -5.35, -6.22, -13.39], ["Zr", -18.66, -4.66, -9.35], ["Zr", -18.61, -4.64, -6.79], ["Zr", -16.01, -3.15, -8.06], ["Zr", -5.39, -9.26, -3.99], ["Zr", -2.73, -4.64, -17.48], ["Zr", -5.34, -6.2, -2.71], ["Zr", -13.36, 1.53, -18.75], ["Zr", -8.03, -4.66, -14.69], ["Zr", -8.03, -4.65, -12.11], ["Zr", -8.03, -1.54, -13.4], ["Zr", -5.36, -3.08, -13.41], ["Zr", -7.98, -4.68, -9.34], ["Zr", -7.97, -4.66, -6.78], ["Zr", -7.98, -1.59, -8.05], ["Zr", -7.99, -4.66, -4.01], ["Zr", -5.34, -0.05, -17.53], ["Zr", -7.98, -1.52, -2.7], ["Zr", -5.34, -3.05, -2.72], ["Zr", -10.7, -0.03, -14.67], ["Zr", -10.69, -0.03, -12.11], ["Zr", -10.69, 3.08, -13.41], ["Zr", -7.99, 1.51, -13.39], ["Zr", -10.71, -0.04, -9.32], ["Zr", -10.71, -0.03, -6.77], ["Zr", -10.71, 3.09, -8.05], ["Zr", -8.0, 1.52, -8.05], ["Zr", -10.61, 0.01, -3.99], ["Zr", -10.65, 0.02, -1.42], ["Zr", -10.64, 3.11, -2.72], ["Zr", -7.96, 1.56, -2.71], ["Zr", -16.04, -0.05, -14.69], ["Zr", -16.04, -0.04, -12.1], ["Zr", -2.7, -1.54, -13.4], ["Zr", -13.37, 1.52, -13.41], ["Zr", -2.76, -4.69, -9.3], ["Zr", -2.73, -4.67, -6.75], ["Zr", -2.7, -1.57, -8.03], ["Zr", -13.39, 1.54, -8.04], ["Zr", -2.71, -4.63, -3.97], ["Zr", -0.04, -0.01, -17.46], ["Zr", -2.67, -1.52, -2.67], ["Zr", -13.32, 1.55, -2.73], ["Zr", -5.34, -0.01, -14.78], ["Zr", -5.34, 3.02, -13.4], ["Zr", -2.71, 1.52, -13.39], ["Zr", -5.34, -0.04, -9.36], ["Zr", -5.31, -0.04, -6.74], ["Zr", -5.35, 3.04, -8.05], ["Zr", -2.68, 1.51, -8.02], ["Zr", -5.34, 0.03, -1.32], ["Zr", -13.41, -10.8, -8.09], ["Zr", -2.72, 1.56, -2.72], ["Zr", -8.01, 4.62, -14.69], ["Zr", -8.03, 4.6, -12.12], ["Zr", -16.06, -6.22, -18.82], ["Zr", -5.33, 6.14, -13.37], ["Zr", -8.01, 4.65, -9.33], ["Zr", -8.0, 4.66, -6.74], ["Zr", -16.05, -6.21, -13.43], ["Zr", -15.93, -9.16, -6.77], ["Zr", -0.02, 0.03, -14.69], ["Zr", -0.05, 0.02, -12.15], ["Zr", -10.7, 6.17, -13.43], ["Zr", -13.34, 4.6, -9.43], ["Zr", -8.03, -10.85, -13.42], ["Zr", -10.71, 6.15, -8.04], ["Zr", -13.34, 4.63, -4.04], ["Zr", -13.32, 4.65, -1.45], ["Zr", -8.02, -10.83, -8.11], ["Zr", -18.61, -7.73, -8.12], ["Zr", -5.38, -9.28, -20.08], ["Zr", -5.41, -9.31, -17.5], ["Zr", -5.38, -6.2, -18.8], ["Zr", -16.07, -3.12, -18.76], ["Zr", -2.64, 4.61, -14.64], ["Zr", -2.66, 4.57, -12.09], ["Zr", -10.66, -6.2, -18.78], ["Zr", -8.01, -7.74, -18.79], ["Zr", -10.73, -9.27, -14.7], ["Zr", -10.7, -9.26, -12.13], ["Zr", -10.74, -6.2, -13.43], ["Zr", -8.05, -7.74, -13.41]]}, "run_times": ["relaxations with the learned potential PET-MAD, and not DFT, 4 runs (210 atoms): 204 to 771 s each on 4 vCPUs (Intel Xeon).", "PBEsol relaxation, in VASP, 5 runs (210 atoms): 1,059 to 5,612 s each on 32 vCPUs (AMD EPYC, Intel Xeon).", "r²SCAN single point with optical matrix elements, in VASP, 6 runs (210 atoms): 3,980 to 5,516 s each on 32 vCPUs (AMD EPYC, Intel Xeon).", "PBEsol single point with optical matrix elements, in VASP, 6 runs (210 atoms): 2,903 to 4,433 s each on 32 vCPUs (AMD EPYC, Intel Xeon).", "LDA single point with optical matrix elements, in VASP, 6 runs (210 atoms): 2,971 to 4,631 s each on 32 vCPUs (AMD EPYC, Intel Xeon)."]}